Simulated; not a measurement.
{"formula": "K3YF6", "space_group": "P2_1/c", "property": "lattice thermal conductivity", "of": {"temperature_K": 600}, "method": {"name": "the phonons' Boltzmann equation by relaxation times, with three-phonon and isotope scattering, and wave-like tunnelling between branches, on forces from r²SCAN", "program": "The DFT code and phono3py 4.13, with our own scripts for the force constants", "known_error": "In our tests near 300 K, some in PBEsol, crystals that were too anharmonic for this method or had imaginary modes came out at 0.3 to 4 times the measured value."}, "notes": ["The crystal is taken as perfectly ordered, and any mixing of its elements on one kind of site, as in a solid solution, would usually lower the conductivity, and greatly if their masses differ widely.", "An element's sites are numbered in the order in which the structure lists them.", "Wavevectors q are in the reciprocal axes of the conventional cell.", "The remaining notes are on the crystal's structure and ground state.", "The gap of a halide in r²SCAN is typically 25 to 35% too narrow, by our tests."], "caution": "Some of these results are doubtful; see the notes after them.", "values": {"conductivity_W_per_m_K": null}, "structure": {"cell": {"a": 6.291, "b": 6.57, "c": 10.805, "beta": 124.17}, "sites": [["K", "2a", 0, 0, 0], ["K", "4e", 0.2224, 0.0556, 0.7426], ["Y", "2d", 0.5, 0, 0.5], ["F", "4e", 0.1706, 0.1786, 0.4496], ["F", "4e", 0.2507, 0.7328, 0.4225], ["F", "4e", 0.3965, 0.0643, 0.2751]], "relaxed_in": "r²SCAN", "starting_structure": "a calculated one from the Materials Project"}, "ground_state": {"method": "r²SCAN", "program": "dft", "energy_above_hull_meV_per_atom": 22, "magnetic_order": "none"}, "notes_on_the_results": {"notes": ["The conductivity isn't settled, since the fitted force constants give imaginary phonons, among them one of 6i cm⁻¹ at q = (1/2, 0, 0) (in the Brillouin zone of P2_1/c), with 69% of its kinetic energy on F (38% on F1 and 17% on F3) and 31% on K (20% on K2 and 11% on K1), which may be the fit's error or a real instability.", "With the imaginary modes simply left out, phono3py gives 0.61 W/(m K) at 600 K, as a mean over directions, with principal values from 0.61 to 0.62. That is by relaxation times and tunnelling, and without four-phonon scattering. It may be far off, and counts as no value. In our test in DFT, five real crystals with modes of up to 110i cm⁻¹ came out at 0.3 to 1.9 times their measured conductivities.", "In its harmonic spectrum, by frozen waves, a mode at Γ or on the zone's boundary is too soft, beside the calculation's noise, to be sure of its frequency or that it's real."]}, "run_times": {"this_property": ["Drawing of randomly displaced supercells: 2 s on 4 vCPUs (AMD EPYC).", "r²SCAN single point, 70 runs: from 5 s (60 atoms, 4 k-points) to 21 s (100 atoms, 4 k-points) on 16 vCPUs (AMD EPYC), summing to 14 min.", "r²SCAN single point, 4 runs (80 atoms, 2 k-points): 16 to 19 s each on 4 vCPUs (AMD EPYC), summing to 70 s.", "r²SCAN DFPT permittivity and Born charges with their ground state (20 atoms, 24 k-points, further k-points of its own for the field's response): 15 s on 16 vCPUs (Intel Xeon).", "phono3py, harmonic phonons, after a fit of force constants to given forces (20 atoms, 315 q-points): 2.0 min on 16 vCPUs (AMD EPYC).", "phono3py, phonon Boltzmann transport by relaxation times with three-phonon scattering, after a fit of force constants to given forces (20 atoms, 315 q-points): 3.7 min on 16 vCPUs (AMD EPYC).", "Together these used 5.5 vCPU-hours."]}}